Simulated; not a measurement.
{"material": "amorphous Zn₄₈Al₂₆In₁₉Sn₇ oxide", "family": "amorphous oxide semiconductors", "design": {"base": "Zn", "second": "In", "second_percent": 19, "third": "Al", "third_percent": 26, "fourth": "Sn", "fourth_percent": 7}, "nominal_atomic_percent": {"Al": 11.33, "In": 8.28, "O": 56.43, "Sn": 3.05, "Zn": 20.92}, "method": "One cell of this glass, which learned potentials quenched from the melt and DFT then relaxed. One cell's values scatter about the glass's. Springs kept the hot anions from pairing. So fast a quench leaves more disorder than a real glass has, and the composition may really crystallise or unmix. VASP then calculated the cells in r²SCAN+rVV10 at one k-point, without spin. A cell counts as relaxed if no force is over 0.15 eV/Å. A learned potential proposes how the ions follow a strain or a field, and directions in which it slides are pinned. That can leave one cell's modulus a fifth too high. The moduli are Voigt's averages, an upper bound. Neighbours are counted within 1.32 times the cation's usual distance to its three nearest anions, and their means are over the cations. The mean bond length averages each kind of bond's median. The formation energy is from the elements' crystals and molecules, whose runs had their own cutoff and k-meshes, with no correction. The electrons' responses are plain r²SCAN's. The spectrum is of independent electrons on a finer mesh, with the empty bands raised by HSE06's shift. Tauc's line is fitted where α is 30,000 to 200,000 per cm, and no gap is given where it ends well below the cells' lowest transitions. The index is at 633 nm, from ε∞ in a finite field, with that spectrum's dispersion.", "check_against_measurements": {"summary": "Against measurements on dense films and bulk glasses of oxides and oxynitrides, this method's mean error, and its root-mean-square error in a change, were: density 1% low and 5% (45 cases); Young's modulus 18% low and 21% (29 cases); index 1% high and 3% (34 cases); dielectric constant κ 3% low and 37% (76 cases); Tauc gap 13% low and 23% (31 cases, and 1 with no value). Over amorphous materials of all sorts, they were 1% high and 2% for 50 bond lengths, and 1% high and 13% for 53 coordination numbers. No formation energy or thermal conductivity was compared.", "properties": {"density": {"bar": "met", "least_change_taken_as_resolved": "12%"}, "Young's modulus": {"bar": "missed, with an error in a change of 21% (23% among films), against a bar of 11% and 64% for predicting no change", "least_change_taken_as_resolved": "26%"}, "refractive index": {"bar": "missed, with an error in a change of 4.1% among films, against a bar of 3.5% and 19% for predicting no change", "least_change_taken_as_resolved": "7%"}, "dielectric constant κ": {"bar": "missed, with an error in a change of 37% (45% among films), against a bar of 15% and 90% for predicting no change", "least_change_taken_as_resolved": "57%"}, "mean bond length": {"bar": "missed, with an error in a change of 2.7% among films, against a bar of 2% and 22% for predicting no change", "least_change_taken_as_resolved": "4%"}, "mean coordination number": {"bar": "missed, with an error in a change of 13% (15% among films), against a bar of 10% and 69% for predicting no change", "least_change_taken_as_resolved": "17%"}}}, "atoms_in_the_cell": {"Al": 11, "In": 9, "O": 57, "Sn": 3, "Zn": 21}, "density_g_per_cm3": 5.454, "youngs_modulus_gpa": 114.042, "mean_coordination": 4.682, "mean_bond_length_angstrom": 1.984, "formation_energy_ev_per_atom": -2.068, "bulk_modulus_gpa": 121.944, "shear_modulus_gpa": 42.422, "failures": [], "structure_from_the_learned_potential": {"cubic_cell_side_angstrom": 10.676, "positions_angstrom": {"Al": [[9.016, 7.44, 5.576], [8.391, 9.607, 7.24], [0.545, 2.467, 5.449], [5.455, 7.426, 3.588], [2.268, 0.279, 4.099], [9.032, 9.609, 10.071], [1.472, 1.098, 10.123], [10.024, 9.568, 4.412], [2.475, 6.571, 2.558], [3.269, 9.45, 9.368], [5.048, 2.654, 3.84]], "In": [[3.96, 9.083, 6.429], [6.937, 2.641, 1.0], [7.627, 10.089, 2.03], [1.154, 4.181, 8.178], [9.968, 1.807, 1.527], [6.32, 6.407, 6.409], [9.704, 7.302, 1.859], [7.861, 4.618, 3.546], [6.244, 0.675, 8.442]], "O": [[7.751, 7.963, 6.78], [7.491, 9.537, 8.961], [5.722, 7.225, 10.378], [6.605, 6.313, 2.613], [0.408, 2.244, 9.329], [6.127, 0.883, 1.916], [2.768, 7.787, 9.625], [9.786, 9.171, 6.113], [6.005, 8.929, 2.549], [4.677, 9.838, 8.307], [1.636, 2.644, 6.821], [3.017, 4.974, 1.953], [0.956, 9.812, 3.823], [7.996, 5.944, 5.194], [3.938, 3.366, 4.989], [9.61, 10.564, 8.398], [1.437, 1.827, 4.085], [10.433, 8.563, 9.634], [0.787, 3.326, 1.493], [6.146, 4.525, 0.395], [5.248, 8.674, 4.92], [1.987, 6.261, 4.227], [8.543, 2.468, 3.055], [10.347, 6.386, 6.02], [3.994, 7.377, 2.509], [5.508, 1.664, 10.261], [9.681, 3.995, 7.95], [5.925, 1.283, 4.518], [2.36, 5.51, 6.986], [5.062, 6.065, 4.784], [8.444, 8.55, 0.849], [6.749, 5.065, 8.09], [4.844, 7.29, 7.57], [8.725, 0.39, 0.486], [9.42, 7.998, 3.858], [3.917, 2.386, 2.486], [2.898, 2.06, 10.587], [1.98, 10.551, 8.998], [2.022, 8.611, 6.942], [3.923, 9.851, 0.27], [7.651, 2.286, 8.527], [10.419, 3.877, 4.93], [8.798, 3.214, 0.291], [7.432, 0.267, 6.575], [4.946, 2.204, 7.566], [8.729, 10.604, 3.794], [0.854, 0.391, 0.948], [3.605, 4.614, 9.404], [9.682, 5.399, 2.656], [7.564, 3.345, 5.575], [8.91, 5.985, 0.011], [0.946, 5.249, 10.011], [3.324, 0.232, 5.49], [3.304, 10.493, 2.721], [9.818, 1.54, 6.071], [1.206, 7.551, 1.658], [6.126, 3.673, 2.92]], "Sn": [[9.539, 1.885, 8.102], [4.236, 0.948, 1.137], [7.946, 1.468, 4.902]], "Zn": [[7.212, 6.507, 0.751], [4.828, 8.323, 1.036], [5.425, 5.408, 9.534], [3.444, 2.015, 6.33], [2.178, 3.159, 2.825], [2.336, 4.161, 0.286], [5.159, 10.296, 3.847], [10.155, 4.62, 0.759], [0.217, 5.514, 4.18], [3.289, 6.417, 8.414], [1.601, 9.545, 1.885], [3.425, 5.18, 5.308], [4.255, 2.808, 9.271], [9.148, 4.62, 6.213], [1.415, 7.052, 6.14], [6.511, 3.32, 7.191], [0.971, 7.204, 10.153], [6.031, 8.287, 8.811], [0.622, 9.423, 8.045], [5.037, 5.036, 1.978], [8.335, 4.559, 9.397]]}}, "structure_relaxed_by_dft": {"cubic_cell_side_angstrom": 10.654, "positions_angstrom": {"Al": [[8.998, 7.432, 5.579], [8.371, 9.596, 7.241], [0.538, 2.449, 5.448], [5.443, 7.41, 3.58], [2.266, 0.26, 4.087], [9.011, 9.594, 10.05], [1.465, 1.093, 10.101], [10.017, 9.546, 4.41], [2.465, 6.562, 2.551], [3.251, 9.431, 9.343], [5.038, 2.646, 3.811]], "In": [[3.967, 9.056, 6.415], [6.94, 2.625, 0.973], [7.616, 10.066, 2.036], [1.163, 4.167, 8.169], [9.971, 1.805, 1.548], [6.3, 6.413, 6.386], [9.68, 7.285, 1.861], [7.844, 4.603, 3.547], [6.22, 0.68, 8.415]], "O": [[7.736, 7.955, 6.783], [7.471, 9.528, 8.954], [5.7, 7.205, 10.358], [6.582, 6.298, 2.604], [0.409, 2.251, 9.327], [6.125, 0.876, 1.894], [2.748, 7.773, 9.615], [9.773, 9.158, 6.116], [5.999, 8.904, 2.545], [4.662, 9.822, 8.292], [1.632, 2.623, 6.817], [3.033, 4.977, 1.951], [0.969, 9.762, 3.807], [7.976, 5.946, 5.182], [3.889, 3.346, 4.932], [9.583, 10.557, 8.392], [1.42, 1.8, 4.082], [10.39, 8.536, 9.583], [0.803, 3.327, 1.526], [6.159, 4.512, 0.38], [5.285, 8.641, 4.931], [1.974, 6.243, 4.216], [8.538, 2.458, 3.055], [10.322, 6.38, 6.04], [3.96, 7.407, 2.533], [5.496, 1.663, 10.225], [9.666, 3.999, 7.948], [5.914, 1.282, 4.502], [2.347, 5.485, 6.963], [5.048, 6.039, 4.766], [8.429, 8.533, 0.847], [6.73, 5.072, 8.061], [4.825, 7.274, 7.555], [8.731, 0.39, 0.502], [9.403, 7.979, 3.86], [3.914, 2.39, 2.456], [2.888, 2.058, 10.553], [1.965, 10.53, 8.967], [2.023, 8.595, 6.91], [3.896, 9.83, 0.269], [7.618, 2.294, 8.513], [10.405, 3.871, 4.939], [8.806, 3.191, 0.274], [7.403, 0.267, 6.562], [4.928, 2.208, 7.533], [8.72, 10.577, 3.8], [0.864, 0.38, 0.951], [3.584, 4.609, 9.374], [9.646, 5.383, 2.651], [7.544, 3.349, 5.556], [8.902, 5.985, 0.012], [0.942, 5.224, 9.995], [3.331, 0.21, 5.471], [3.311, 10.473, 2.714], [9.785, 1.538, 6.075], [1.195, 7.523, 1.647], [6.127, 3.653, 2.897]], "Sn": [[9.511, 1.901, 8.109], [4.233, 0.951, 1.12], [7.931, 1.469, 4.896]], "Zn": [[7.2, 6.498, 0.747], [4.806, 8.305, 1.037], [5.405, 5.395, 9.512], [3.435, 1.998, 6.303], [2.192, 3.173, 2.869], [2.336, 4.141, 0.305], [5.149, 10.265, 3.838], [10.138, 4.603, 0.753], [0.204, 5.502, 4.174], [3.263, 6.41, 8.393], [1.639, 9.502, 1.856], [3.415, 5.16, 5.3], [4.227, 2.802, 9.237], [9.129, 4.631, 6.218], [1.423, 7.035, 6.102], [6.485, 3.334, 7.168], [0.941, 7.176, 10.109], [6.018, 8.27, 8.799], [0.612, 9.409, 7.994], [5.037, 5.017, 1.966], [8.305, 4.561, 9.379]]}}, "run_times": ["melt and quench on the learned potential PET-MAD-S 1.6 (with VASP's single points, to correct its pressure), 6 runs (101 to 103 atoms): 2,302 to 3,863 s each on 16 vCPUs (AMD EPYC, Intel Xeon).", "r²SCAN+rVV10 relaxation in VASP, 6 runs (101 to 103 atoms): 586 to 2,829 s each on 16 vCPUs (AMD EPYC, Intel Xeon).", "r²SCAN response to a field in VASP, 4 runs (101 atoms): 1,697 to 3,398 s each on 16 vCPUs (AMD EPYC, Intel Xeon).", "r²SCAN+rVV10 force constants in VASP, 4 runs (101 atoms): 1,720 to 3,073 s each on 16 vCPUs (AMD EPYC, Intel Xeon).", "r²SCAN+rVV10 elastic constants in VASP, 6 runs (101 to 103 atoms): 2,044 to 6,464 s each on 16 vCPUs (AMD EPYC, Intel Xeon).", "HSE06 levels in VASP, 4 runs (101 atoms): 247 to 363 s each on 16 vCPUs (AMD EPYC, Intel Xeon).", "r²SCAN optical spectrum in VASP, 4 runs (101 atoms): 1,389 to 2,105 s each on 16 vCPUs (AMD EPYC, Intel Xeon)."]}